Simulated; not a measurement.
{"formula": "Ba2CaPd4Ge3", "space_group": "P-4m2", "property": "Bader charges", "method": {"name": "r²SCAN, with Bader's analysis of the density", "program": "our DFT code", "known_error": "In our tests on over 100 crystals, our DFT code's and VASP's mean charges of an element differed by 0.01 e in the median, and by about 0.3 e at most, in perchlorates, where our DFT code's match a calculation with all the electrons."}, "notes": ["Sites are numbered by element in the order of the structure's list, and are given only where an element's atoms differ by 0.05 e or more.", "A Bader charge is not an oxidation state: in a salt it's usually smaller, and in an alloy it also counts how the atoms share the space.", "Our own script averages the atoms' charges, and gives any maximum of the density on a bond between two like atoms of a non-metal or metalloid to those atoms.", "Electrons between the atoms, as in an electride, count as an atom's unless the density has a maximum there."], "values": {"mean_charges_e": {"Ba": 1.24, "Ca": 1.3, "Pd": -0.74, "Ge": -0.28}, "charges_of_unlike_sites_e": {"Pd1": -0.53, "Pd2": -0.56, "Pd3": -0.93, "Ge1": -0.72, "Ge2": -0.06}, "mean_basin_volumes_Å3": {"Ba": 25.4, "Ca": 13.6, "Pd": 23.3, "Ge": 21.5}}, "structure": {"cell": {"a": 4.493, "c": 11.007}, "sites": [["Ba", "2g", 0, 0.5, 0.2627], ["Ca", "1a", 0, 0, 0], ["Pd", "1c", 0.5, 0.5, 0.5], ["Pd", "1d", 0, 0, 0.5], ["Pd", "2g", 0, 0.5, 0.8468], ["Ge", "1b", 0.5, 0.5, 0], ["Ge", "2g", 0, 0.5, 0.6118]], "relaxed_in": "r²SCAN", "starting_structure": "a calculated one from the Alexandria database"}, "ground_state": {"method": "r²SCAN", "program": "our DFT code", "energy_above_hull_meV_per_atom": 108, "magnetic_order": "none"}, "run_times": {"this_property": ["Our DFT code, r²SCAN single point with Bader charges (10 atoms, 384 k-points): 95 s on 4 vCPUs (Intel Xeon)."]}}